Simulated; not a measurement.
{"formula": "Sc2Mn2C3", "space_group": "C2/m", "property": "magnetocrystalline anisotropy and orbital moments", "method": {"name": "r²SCAN with spin–orbit coupling, in the projected form, by second variation, summed by tetrahedra", "program": "dft", "known_error": "On 20 ferromagnetic metals in our tests, given their measured structures and orders, it had the measured easy direction for 16 and the anisotropy constant within a factor of two for 10, but another order can reverse its sign. r²SCAN has no unique form for spins that can tilt. On 60 random magnets with small cells, in the DFT code but with smearing, older PAW data and coarser k-meshes, the spin–orbit part in its multicollinear form, which we trust less, differed from the projected form's by a median of 21%, and had the other sign for 6. In the projected form, second variation came within 10% of self-consistent runs for 56 of the 58 of those that had both."}, "notes": ["In the calculated order, spins are opposed in all of the Mn–Mn pairs at 2.58 Å and in none at 3.21 Å. The real crystal's pattern can be another.", "The anisotropy is for 0 K, and includes the dipolar energy.", "An element's sites are numbered as they come in the structure.", "The remaining notes are on the crystal's structure and ground state.", "r²SCAN can give a metal moments that are too large, or that the real one lacks, and can choose the wrong order."], "values": {"anisotropy_constant_MJ_per_m3": 0.35, "anisotropy_energy_meV_per_magnetic_atom": 0.09, "easy_axis": "b", "hard_axis": "[0.56 0 1]", "direction_is_clear_of_the_k_point_error": true}, "structure": {"cell": {"a": 10.221, "b": 3.211, "c": 5.271, "beta": 108.16}, "sites": [["Sc", "4i", 0.3869, 0, 0.6886], ["Mn", "4i", 0.1518, 0, 0.8775], ["C", "2a", 0, 0, 0], ["C", "4i", 0.2801, 0, 0.2465]], "relaxed_in": "r²SCAN", "starting_structure": "a calculated one, made by putting other elements into a structure from the Materials Project or the Crystallography Open Database and relaxing it with the learned potential PET-OMat"}, "ground_state": {"method": "r²SCAN", "program": "dft", "energy_above_hull_meV_per_atom": 37, "magnetic_order": "antiferromagnetic"}, "notes_on_the_results": {"notes": ["Spin–orbit coupling is added to the collinear state by second variation. In r²SCAN the spin moments within atomic spheres are Mn ±1.70, C2 ±0.07 μB.", "The easiest direction is b. Spins along [−0.43 0 1] cost 0.090 meV per magnetic atom more, and along [0.56 0 1], the hardest, 0.121. The barrier between the first two is K = 0.352 MJ/m³, to within about 0.044 from the k-points and how they are summed.", "In meV per magnetic atom, the energy along [−0.43 0 1] less that along b is made of +0.088 from spin–orbit coupling in second variation with smearing, −0.001 from removing the smearing and +0.004 from the dipolar fields between the atoms (without a sample's shape). Half the change in each element's spin–orbit energy is Sc −0.002, Mn +0.089, C +0.000. That splits what two elements cause together equally between them, and would add up to the first part if second order were exact.", "Orbital moments projected on orthogonalised (Löwdin) atomic orbitals are all under 0.002 μB.", "The dipolar part is summed over the spin density of the run without spin–orbit coupling. It leaves out each atom's field on itself, taking an atom to be all the points that lie nearest to it. With touching spheres as the atoms, it would be +0.007 meV per magnetic atom, in place of +0.004.", "In its projected form, r²SCAN sees the spin density only along the direction that is being tested, so a tilt of the spins away from that direction has no exchange field.", "The finest k-mesh has 14,175 points. The directions' energies are summed on it by tetrahedra, which have no smearing but converge more slowly with the k-mesh. The density, the spin and orbital moments and the elements' shares have a Gaussian smearing of 0.1 eV. The PAW data and the cutoff, of 528 eV, are the defaults of the DFT code."]}, "run_times": {"this_property": ["r²SCAN single point (7 atoms, 525 k-points, spin-polarised): 37 s on 4 vCPUs (Intel Xeon).", "NumPy and SciPy, dipolar sum over the spin density: 3 s on 4 vCPUs (Intel Xeon).", "r²SCAN single point with force-theorem magnetic anisotropy, continued from the converged state, 2 runs (7 atoms, 525 k-points, spin-polarised): 6.2 min (4,200-point k-mesh for the non-self-consistent bands) and 18 min (14,175-point k-mesh for the non-self-consistent bands) on 4 vCPUs (Intel Xeon).", "Together these used 99 vCPU-minutes."]}}